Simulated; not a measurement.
{"formula": "BaSrAuP", "space_group": "F-43m", "property": "band gap under pressure", "method": {"name": "r²SCAN+rVV10, from cells of slightly less and more volume with the shape and atoms relaxed, at 0 K", "program": "dft", "known_error": "In our tests of r²SCAN on nine mostly stiff crystals without moments, the gap's dE/d ln V was on average 1.0 eV from the measured one and its dE/dP 7 meV per GPa, though a soft crystal's error per GPa can be many times that."}, "notes": ["The slopes leave out spin–orbit coupling, which can change them."], "caution": "Some of these results are doubtful; see the notes after them.", "structure": {"cell": {"a": 7.657}, "sites": [["Ba", "4a", 0, 0, 0], ["Sr", "4b", 0.5, 0.5, 0.5], ["Au", "4c", 0.25, 0.25, 0.25], ["P", "4d", 0.75, 0.75, 0.75]], "relaxed_in": "r²SCAN+rVV10", "starting_structure": "a calculated one from the Alexandria database"}, "values": {"gap_slope_with_pressure_meV_per_GPa": -8.2, "gap_slope_with_log_volume_eV": 0.39, "least_direct_gap_slope_with_log_volume_eV": 0.53, "hydrostatic_bulk_modulus_GPa": 47.2}, "ground_state": {"method": "r²SCAN+rVV10", "program": "dft", "energy_above_hull_meV_per_atom": 67, "band_gap_eV": 0.84, "band_gap_with_spin_orbit_eV": 0.78, "magnetic_order": "none"}, "notes_on_the_results": {"notes": ["With 2% less and more volume (steps of 0.02 in ln V), and the shape and atoms relaxed, the pressure changes by +0.99 and −0.90 GPa, which is a bulk modulus of 47.2 GPa.", "The r²SCAN+rVV10 gap changes by −8 meV when squeezed and by +8 meV when stretched, so dE/d ln V is 0.39 eV and dE/dP is −8.2 meV per GPa.", "The least direct gap changes by −11 meV when squeezed and by +10 meV when stretched, so its dE/d ln V is 0.53 eV and its dE/dP is −11.2 meV per GPa.", "A slope of under 1 eV in the volume is within the method's error, so even its sign is unsure.", "The remaining notes are on the crystal's structure and ground state.", "At its size, the gap in r²SCAN+rVV10 is typically 20 to 40% too narrow, by our tests, and can be under half the real one."]}, "run_times": {"this_property": ["r²SCAN+rVV10 relaxation in a fixed cell, 3 runs (4 atoms, 7×7×7 k-mesh, 1 step): 6 to 7 s each on 4 vCPUs (AMD EPYC), summing to 20 s.", "r²SCAN+rVV10 single point with band energies, 3 runs (4 atoms, 5×5×5 k-mesh, bands at 23 k-points): 5 to 7 s each on 4 vCPUs (AMD EPYC), summing to 18 s.", "Together these used 2.5 vCPU-minutes."]}}